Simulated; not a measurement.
{"formula": "Zn2GeF8", "space_group": "C2/m", "property": "refractive index and optical absorption", "method": {"name": "r²SCAN by independent particles, moved to HSE06's gap, without excitons, local fields, phonons or spin–orbit coupling", "program": "dft", "known_error": "In our tests on 54 crystals with direct gaps over 1.2 eV, it missed the refractive index measured below the gap by 3% on average, while Abbe numbers were about a quarter too high, and absorption near the edge was often only half the measured."}, "notes": ["The onsets rest on HSE06's gap, which is too narrow in such halides, and leave out excitons, which lower a real edge and so take back part of that error. In our tests on five, that gap lay from 1.5 eV under the measured edge of absorption to 0.3 above it.", "The remaining notes are on the crystal's structure and ground state.", "The gap of a halide in r²SCAN is typically 25 to 35% too narrow, by our tests."], "structure": {"cell": {"a": 8.92, "b": 6.624, "c": 4.234, "beta": 90.41}, "sites": [["Zn", "4i", 0.3776, 0, 0.7504], ["Ge", "2a", 0, 0, 0], ["F", "4i", 0.1583, 0, 0.7366], ["F", "4i", 0.3986, 0, 0.257], ["F", "8j", 0.096, 0.1926, 0.2228]], "relaxed_in": "r²SCAN", "starting_structure": "a calculated one from the Alexandria database"}, "values": {"refractive_index_at_long_wavelengths": 1.49, "electronic_permittivity": 2.22, "refractive_index_at_589_nm": 1.5, "birefringence_at_long_wavelengths": 0.009, "birefringence_at_589_nm": 0.009, "abbe_number": 90, "onset_of_direct_absorption_at_1_per_μm_eV": 7.31, "onset_above_band_gap_eV": 0.93, "onset_of_direct_absorption_at_10_per_μm_eV": 8.08, "direct_absorption_at_589_nm_per_μm": 0, "efficiency_of_an_ideal_solar_cell_0.5_μm_thick_by_direct_absorption_percent": 0.0}, "ground_state": {"method": "r²SCAN", "program": "dft", "energy_above_hull_meV_per_atom": 64, "magnetic_order": "none"}, "notes_on_the_results": {"notes": ["Every transition is moved up by 1.81 eV, which makes the least direct gap 6.88 eV, as in HSE06. The band gap in HSE06 is 6.38 eV, and without phonons nothing is absorbed between the two.", "The transition across r²SCAN's least direct gap, at Γ, is forbidden or nearly so: its Kane energy 2|p|²/m is under 0.01 eV. The first transition at that point whose mean Kane energy is 1 eV or more lies 0.46 eV higher.", "Direct absorption that is under 1 per μm, but can still matter in a thick piece, begins at the least direct gap of 6.88 eV.", "Some polarisation reaches 1 per μm at 7.19 eV, and at 7.44 eV all of them do, a spread of 0.25 eV.", "Up to 14 eV, the mean ε₂, smoothed, has a peak of 1.1 at 11.5 eV."]}, "run_times": {"this_property": ["HSE06 single point with band energies (11 atoms, 50 k-points, bands at 3 k-points): 41 s on 16 vCPUs (Intel Xeon).", "r²SCAN single point with independent-particle optics, 2 runs (11 atoms, 147 k-points): 11 s (1 k-point for the optics, 20 empty bands) and 3.0 min (30 empty bands) on 4 vCPUs (AMD EPYC).", "Together these used 24 vCPU-minutes."]}}